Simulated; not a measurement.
{"formula": "Fr2RbYBr6", "space_group": "Fm-3m", "property": "band gap", "method": {"name": "HSE06, without phonons or spin–orbit coupling, but for the values that name the coupling", "program": "dft"}, "notes": ["The change that spin–orbit coupling makes to the gap is from HSE06 made self-consistent with it.", "The remaining notes are on the crystal's structure and ground state.", "Nearly all the compounds of Fr from which the hull is built are copies of like elements' compounds, so a missing competing phase is likelier than usual."], "values": {"band_gap_eV": 5.27, "gap_type": "direct", "valence_top_at": "Γ", "conduction_bottom_at": "Γ", "least_direct_gap_eV": 5.27, "band_gap_with_spin_orbit_eV": 5.17, "least_direct_gap_with_spin_orbit_eV": 5.17}, "structure": {"cell": {"a": 11.885}, "sites": [["Fr", "8c", 0.25, 0.25, 0.25], ["Rb", "4a", 0, 0, 0], ["Y", "4b", 0.5, 0.5, 0.5], ["Br", "24e", 0.2673, 0, 0]], "relaxed_in": "r²SCAN+rVV10", "starting_structure": "a guess, made by putting other elements into another crystal's structure, with its cell estimated from like compounds, by learned potentials and a fit to DFT's volumes"}, "ground_state": {"method": "r²SCAN+rVV10", "program": "dft", "energy_above_hull_meV_per_atom": 31, "band_gap_eV": 4.7, "band_gap_with_spin_orbit_eV": 4.61, "magnetic_order": "none"}, "notes_on_the_results": {"on_the_method": {"known_error": "In our tests on ten ionic halides to which it gave 4 to 6 eV, HSE06 was 1.1 to 2.6 eV narrower than the measured band gap."}}, "run_times": {"this_property": ["HSE06 single point with band energies (10 atoms, 16 k-points, bands at 2 k-points): 15 s on 16 vCPUs (Intel Xeon).", "HSE06 single point (10 atoms, 2×2×2 k-mesh): 4 s on 16 vCPUs (AMD EPYC).", "HSE06+SOC single point (10 atoms, 2×2×2 k-mesh): 1.8 min on 32 vCPUs (Intel Xeon).", "Together these used 64 vCPU-minutes."]}}